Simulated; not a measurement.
{"material": "amorphous SiO₂/largely crystalline HfO₂ with an oxide layer of 50% Sr and 50% Ti", "family": "dipole layers between amorphous silica and largely crystalline hafnia", "design": {"dopant": "Sr", "codopant": "Ti", "share": 50}, "added_cations_1e14_per_cm2": {"Sr": 3.63, "Ti": 3.63}, "method": "Learned potentials made this structure. NEP89 quenched the two films, and PET-MAD relaxed them, and then, with every mass set to 25 u, melted the middle of the stack at 5000 K, held it at 3200 K for 4.5 ps, cooled it to 1400 K in 9 ps and then to 100 K, and relaxed it. r²SCAN at 500 eV (PAW, Γ point, dipole correction) then relaxed it for up to 12 steps, towards 0.12 eV/Å. Atoms tagged 0 stayed where the potentials put them, and those tagged 2 moved as one body. The undoped stacks' and crystalline oxides' values were calculated beforehand in the DFT code, with the same PAW files. A threshold shift is the vacuum step of a blank, which is the same stack with a layer of HfO₂, less this stack's.", "check_against_measurements": "This method missed its check: for six elements, differences between mean shifts were 0.32 V off, where 0.25 was allowed and predicting no change gives 0.44. That supports a large change's direction, and not its size. The other quantities are unchecked. Measured with Sr alone, in other stacks: the most negative of five caps of unknown dose (Kirsch et al., Applied Physics Letters, 2008), whose shifts were 0.25 to 0.6 V in size (Sivasubramani et al., VLSI Symposium 2007). Measured with Ti alone, in other stacks: about +0.25 V for 1 nm of its oxide (Maeng et al., Applied Physics Letters 96, 082905, 2010).", "limits": "There is no silicon channel, gate metal or fixed charge, and the layer was put at the interface by hand. The potentials have no explicit long-range electrostatics. PET-MAD's energies favour large dipoles more than r²SCAN's do, so it probably exaggerates differences between layers. The slab's free faces can set its gap. The melt's height is fixed by an assumed volume for each oxide, which the added thickness mostly repeats.", "note": "This is one small glass. Its step scatters from glass to glass by 0.6 to 1.2 V, depending on the layer, so only the mean of many is a prediction. A state's shares are as the DFT code divides it among the atoms, and another division would give other shares.", "zero_of_the_shifts": "The blank only adds HfO₂ to HfO₂, which should shift nothing, yet its vacuum step lies 0.26 ± 0.05 V from that of the stack with no layer, for an unknown cause. So the zero of these shifts is unsure by about that much, and those from the blank were mostly more negative than the measured ones.", "threshold_shift_of_all_cells_V": {"mean": -0.597, "standard_error": 0.075, "cells": 128, "mean_from_the_stack_with_no_layer": -0.332}, "r2SCAN": {"vacuum_step_hafnia_less_silica_eV": 0.528, "slab_gap_eV": 3.657, "highest_filled_state_shares": {"Si": 0.0, "O": 0.95, "Hf": 0.04, "Ti": 0.0, "Sr": 0.0}, "lowest_empty_state_shares": {"Si": 0.0, "O": 0.2, "Hf": 0.03, "Ti": 0.75, "Sr": 0.01}, "threshold_shift_V": -2.154, "largest_force_left_eV_per_angstrom": 0.071, "dopants": {"Sr": {"effective_coordination_number": 5.65, "oxygen_bond_angstrom": 2.543, "share_of_its_oxygens_on_Si": 0.43, "share_of_its_oxygens_on_Hf": 0.43}, "Ti": {"effective_coordination_number": 4.11, "oxygen_bond_angstrom": 1.857, "share_of_its_oxygens_on_Si": 0.19, "share_of_its_oxygens_on_Hf": 0.62}}, "Si_O_Si_bridges": 44, "oxygens_on_one_Si": 8, "O_O_bonds": 0}, "structure_from_the_learned_potentials": {"cell_angstrom": [10.5, 10.5, 29.0], "elements": "Si Si O O Si O O Si O Si Si Si O O O O Si Si O O O O Si O O O O O Si O Si O O O O O Si O Si O Si O O O O O O O O O Si O Si Si Si Si O Si O O O O O Si Si O O O O O O Si O O O O O O Hf O O O O O Hf O O Hf O Hf O O Hf O O O Hf Hf O Hf Hf O O Hf O O O O Hf Hf O Hf Hf Hf O O O O Hf O O O O O O O Hf O Hf Hf O O Hf O O O O Hf Hf Hf O Hf O O O O Ti O O Sr O Sr O O Sr O Sr O Ti O O Ti O Ti", "tags": "10011110111001011101001010100101101010011100011111101000111000010011101011221221211222222111112112122221121222212121111222111111212221212121112211111111111111111111", "positions_angstrom": [[10.317, 4.617, 13.94], [10.06, 7.42, 6.294], [2.42, 7.739, 7.433], [3.563, 8.22, 9.849], [7.567, 10.182, 12.183], [0.933, 3.224, 9.735], [6.393, 4.904, 10.176], [6.4, 3.985, 6.841], [5.118, 2.2, 10.561], [4.313, 3.413, 11.237], [6.423, 0.863, 14.624], [7.18, 6.887, 5.988], [9.618, 8.591, 7.346], [2.039, 0.834, 10.491], [2.889, 2.609, 8.357], [0.443, 9.386, 9.743], [1.473, 2.26, 11.07], [7.675, 4.136, 9.605], [6.654, 5.325, 5.898], [9.907, 5.879, 14.864], [2.307, 5.9, 5.637], [6.117, 7.909, 5.257], [6.027, 5.56, 11.608], [0.992, 3.598, 6.831], [3.909, 4.45, 10.009], [8.722, 7.001, 5.428], [2.817, 3.022, 11.71], [6.251, 1.048, 8.404], [8.091, 9.01, 7.711], [5.16, 6.854, 11.348], [3.432, 8.661, 8.283], [6.978, 8.779, 12.728], [2.991, 9.621, 14.852], [0.709, 1.144, 8.278], [7.678, 2.573, 10.035], [4.889, 4.062, 7.41], [8.941, 5.953, 11.46], [2.571, 5.163, 8.111], [4.986, 8.916, 5.882], [2.618, 7.178, 12.117], [1.483, 0.044, 9.199], [9.538, 7.384, 10.889], [0.806, 8.001, 5.39], [0.138, 6.085, 7.055], [6.625, 2.439, 6.26], [5.184, 2.807, 18.058], [6.754, 0.225, 10.888], [10.076, 5.258, 12.385], [9.116, 9.868, 11.69], [8.952, 4.981, 10.134], [3.892, 7.88, 11.453], [2.778, 10.134, 8.276], [9.487, 8.964, 10.378], [1.266, 2.675, 8.166], [3.678, 4.028, 8.477], [6.469, 0.862, 6.78], [5.141, 4.342, 12.294], [5.567, 8.65, 13.608], [7.504, 5.938, 12.211], [7.447, 4.266, 8.04], [7.717, 10.283, 6.724], [4.834, 8.659, 7.489], [3.55, 8.438, 5.196], [6.456, 1.485, 9.962], [1.484, 5.181, 6.885], [7.299, 7.582, 7.474], [2.401, 6.396, 18.205], [8.276, 9.239, 9.31], [5.889, 9.786, 14.787], [5.354, 0.035, 5.855], [4.461, 9.07, 12.41], [2.321, 7.546, 5.818], [5.132, 7.357, 14.406], [7.759, 4.41, 20.133], [3.607, 4.432, 23.753], [6.052, 7.926, 23.801], [7.68, 0.918, 20.084], [6.372, 6.174, 21.989], [7.489, 0.926, 22.269], [10.026, 1.961, 17.875], [3.651, 6.171, 21.793], [4.962, 1.536, 14.483], [2.506, 0.963, 20.192], [8.906, 9.674, 21.792], [7.489, 4.425, 22.275], [8.86, 7.926, 23.75], [3.606, 0.927, 23.744], [2.24, 7.923, 22.27], [6.047, 0.922, 23.794], [1.383, 4.581, 18.251], [5.058, 4.454, 20.008], [7.44, 0.825, 13.33], [8.833, 9.63, 19.689], [5.118, 5.884, 17.926], [8.853, 0.928, 23.745], [2.226, 2.625, 18.302], [1.167, 8.009, 18.403], [10.154, 6.174, 23.378], [10.274, 0.908, 20.134], [2.24, 4.425, 22.275], [4.905, 9.672, 23.372], [6.371, 2.676, 21.986], [1.126, 9.675, 21.991], [8.972, 2.597, 16.224], [10.275, 9.742, 18.175], [6.051, 4.421, 23.804], [10.254, 7.872, 19.806], [8.899, 2.679, 21.792], [4.902, 6.173, 23.38], [2.237, 0.926, 22.273], [3.65, 2.682, 21.794], [9.053, 6.184, 19.67], [7.492, 7.924, 22.274], [3.85, 2.726, 19.632], [1.121, 6.174, 21.984], [4.839, 0.029, 17.161], [4.914, 8.108, 19.334], [7.795, 7.921, 20.182], [9.08, 2.593, 19.669], [8.858, 4.432, 23.75], [3.653, 9.672, 21.788], [1.12, 2.675, 21.983], [0.644, 8.337, 16.305], [2.475, 7.993, 20.16], [2.384, 1.675, 15.497], [1.46, 4.503, 13.978], [1.11, 0.903, 18.664], [7.67, 9.881, 17.972], [10.152, 9.673, 23.38], [3.969, 6.268, 19.566], [0.802, 7.922, 23.8], [0.796, 0.926, 23.802], [4.902, 2.674, 23.379], [2.541, 4.489, 20.02], [0.8, 4.422, 23.801], [7.781, 6.113, 18.134], [3.609, 7.925, 23.743], [3.799, 9.685, 19.679], [10.151, 2.675, 23.377], [6.403, 4.459, 18.477], [8.141, 4.436, 16.314], [6.376, 1.028, 18.181], [6.376, 9.673, 21.981], [8.899, 6.176, 21.792], [0.425, 2.057, 12.187], [7.698, 2.682, 18.139], [9.591, 9.284, 16.464], [7.2, 1.452, 15.918], [10.362, 6.199, 17.836], [6.132, 8.003, 17.119], [0.428, 3.768, 16.525], [1.578, 5.54, 10.83], [2.866, 4.615, 16.444], [9.688, 0.312, 15.544], [0.897, 0.463, 13.886], [9.61, 3.222, 14.347], [2.692, 7.036, 14.81], [5.005, 0.86, 19.708], [3.838, 0.439, 15.601], [10.27, 4.306, 19.528], [8.425, 7.812, 16.139], [1.94, 3.504, 15.542], [2.335, 9.745, 18.224], [9.012, 6.068, 16.486]]}, "structure_after_r2SCAN": {"cell_angstrom": [10.5, 10.5, 29.0], "elements": "Si Si O O Si O O Si O Si Si Si O O O O Si Si O O O O Si O O O O O Si O Si O O O O O Si O Si O Si O O O O O O O O O Si O Si Si Si Si O Si O O O O O Si Si O O O O O O Si O O O O O O Hf O O O O O Hf O O Hf O Hf O O Hf O O O Hf Hf O Hf Hf O O Hf O O O O Hf Hf O Hf Hf Hf O O O O Hf O O O O O O O Hf O Hf Hf O O Hf O O O O Hf Hf Hf O Hf O O O O Ti O O Sr O Sr O O Sr O Sr O Ti O O Ti O Ti", "tags": "10011110111001011101001010100101101010011100011111101000111000010011101011221221211222222111112112122221121222212121111222111111212221212121112211111111111111111111", "positions_angstrom": [[10.239, 5.214, 13.862], [10.06, 7.42, 6.294], [2.42, 7.739, 7.433], [3.593, 8.25, 9.842], [7.56, 10.415, 12.142], [0.934, 3.234, 9.724], [6.351, 5.037, 10.117], [6.4, 3.985, 6.841], [5.066, 2.178, 10.551], [4.306, 3.397, 11.257], [6.199, 1.416, 14.282], [7.18, 6.887, 5.988], [9.618, 8.591, 7.346], [2.041, 0.868, 10.496], [2.889, 2.609, 8.357], [0.427, 9.451, 9.746], [1.444, 2.285, 11.068], [7.631, 4.21, 9.615], [6.654, 5.325, 5.898], [9.923, 6.618, 14.614], [2.307, 5.9, 5.637], [6.117, 7.909, 5.257], [5.994, 5.63, 11.58], [0.992, 3.598, 6.831], [3.926, 4.424, 10.008], [8.722, 7.001, 5.428], [2.796, 3.051, 11.723], [6.251, 1.048, 8.404], [8.091, 9.01, 7.711], [5.069, 6.899, 11.441], [3.432, 8.661, 8.283], [7.016, 9.067, 12.834], [2.879, 10.044, 14.72], [0.709, 1.144, 8.278], [7.595, 2.652, 10.062], [4.889, 4.062, 7.41], [8.871, 6.144, 11.338], [2.571, 5.163, 8.111], [4.986, 8.916, 5.882], [2.6, 7.453, 12.196], [1.496, 0.07, 9.208], [9.297, 7.584, 10.73], [0.806, 8.001, 5.39], [0.138, 6.085, 7.055], [6.625, 2.439, 6.26], [4.82, 3.65, 17.648], [6.714, 0.23, 10.806], [10.092, 5.697, 12.257], [9.099, 10.084, 11.641], [8.906, 5.06, 10.108], [3.891, 8.032, 11.469], [2.778, 10.134, 8.276], [9.433, 9.147, 10.338], [1.266, 2.675, 8.166], [3.678, 4.028, 8.477], [6.469, 0.862, 6.78], [5.153, 4.374, 12.256], [5.541, 9.045, 13.585], [7.463, 6.05, 12.148], [7.447, 4.266, 8.04], [7.717, 10.283, 6.724], [4.834, 8.659, 7.489], [3.55, 8.438, 5.196], [6.419, 1.525, 9.943], [1.484, 5.181, 6.885], [7.299, 7.582, 7.474], [2.031, 7.309, 17.65], [8.26, 9.442, 9.242], [5.739, 10.345, 14.622], [5.354, 0.035, 5.855], [4.522, 9.29, 12.287], [2.321, 7.546, 5.818], [5.093, 7.847, 14.499], [7.352, 5.317, 19.708], [3.193, 5.348, 23.32], [5.638, 8.842, 23.367], [7.287, 1.811, 19.62], [5.958, 7.09, 21.555], [7.075, 1.842, 21.835], [9.647, 2.846, 17.492], [3.237, 7.087, 21.359], [4.71, 1.97, 13.986], [2.129, 1.88, 19.758], [8.492, 10.59, 21.358], [7.075, 5.341, 21.841], [8.446, 8.842, 23.316], [3.192, 1.843, 23.31], [1.826, 8.839, 21.837], [5.633, 1.838, 23.36], [0.969, 5.503, 17.841], [4.642, 5.336, 19.585], [7.313, 1.22, 13.087], [8.502, 10.516, 19.302], [4.711, 6.774, 17.523], [8.44, 1.844, 23.312], [1.849, 3.501, 17.822], [0.778, 8.925, 17.954], [9.74, 7.09, 22.944], [9.9, 1.846, 19.755], [1.826, 5.341, 21.841], [4.491, 10.588, 22.939], [5.957, 3.592, 21.553], [0.712, 10.591, 21.557], [8.59, 3.37, 15.836], [9.94, 10.659, 17.834], [5.637, 5.337, 23.371], [9.863, 8.757, 19.367], [8.485, 3.595, 21.359], [4.489, 7.088, 22.947], [1.823, 1.842, 21.84], [3.236, 3.598, 21.36], [8.649, 7.082, 19.24], [7.078, 8.84, 21.841], [3.464, 3.609, 19.21], [0.707, 7.089, 21.55], [4.58, 0.737, 16.911], [4.529, 8.977, 19.007], [7.396, 8.831, 19.714], [8.701, 3.505, 19.258], [8.444, 5.348, 23.317], [3.239, 10.588, 21.354], [0.706, 3.59, 21.55], [0.173, 9.347, 15.917], [2.068, 8.867, 19.697], [2.178, 2.136, 15.309], [1.361, 4.878, 13.784], [0.733, 1.789, 18.268], [7.435, 10.76, 17.504], [9.739, 10.589, 22.946], [3.545, 7.167, 19.145], [0.388, 8.838, 23.367], [0.382, 1.842, 23.368], [4.488, 3.59, 22.946], [2.128, 5.409, 19.552], [0.387, 5.338, 23.367], [7.414, 6.937, 17.684], [3.196, 8.841, 23.309], [3.436, 10.583, 19.253], [9.737, 3.591, 22.944], [5.996, 5.344, 18.076], [7.867, 5.3, 15.803], [6.038, 1.926, 17.835], [5.962, 10.589, 21.547], [8.486, 7.092, 21.358], [0.377, 2.131, 12.171], [7.323, 3.611, 17.703], [9.051, 10.21, 16.184], [6.81, 2.242, 15.534], [9.994, 7.078, 17.43], [5.873, 8.818, 16.9], [0.173, 4.554, 16.104], [1.779, 5.45, 11.3], [2.707, 5.278, 16.148], [9.261, 1.197, 15.241], [0.707, 0.56, 13.935], [9.294, 3.926, 14.028], [2.724, 7.448, 14.877], [4.628, 1.772, 19.329], [3.65, 0.981, 15.304], [9.879, 5.202, 19.11], [8.07, 8.633, 15.686], [1.797, 4.004, 15.46], [1.978, 10.647, 17.806], [8.691, 6.908, 16.019]]}, "run_times": ["melt and quench of 2 cells with the learned potential PET-MAD, 64 runs (164 atoms): 2,207 to 5,026 s each on 4 vCPUs (AMD EPYC, Intel Xeon).", "r²SCAN relaxation, 128 runs (164 atoms): 118 to 1,129 s each on 16 vCPUs (AMD EPYC, Intel Xeon).", "HSE06 single point, 4 runs (164 atoms): 443 to 894 s each on 16 vCPUs (AMD EPYC, Intel Xeon)."]}